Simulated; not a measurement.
{"formula": "YCrGeO5", "space_group": "Pbam", "property": "lattice thermal conductivity", "of": {"temperature_K": 600}, "method": {"name": "the phonons' Boltzmann equation with three-phonon, four-phonon and isotope scattering but none by spins, and wave-like tunnelling between branches, on forces from r²SCAN+U", "program": "The DFT code, phono3py 4.13 and FourPhonon 1.3, with our own scripts for the force constants", "known_error": "In our test of r²SCAN near 300 K on 44 crystals that are bonded in three dimensions, it lay typically 13% above single crystals' measured values and 50% above polycrystals', and one in ten was off by a factor of 2. None of those was a metal or a magnet, or held hydrogen."}, "notes": ["The crystal is taken as perfectly ordered, and any mixing of its elements on one kind of site, as in a solid solution, would usually lower the conductivity, and greatly if their masses differ widely.", "The conductivity is a mean over directions, for the perfect lattice as it is at 0 K, whether or not that survives to this temperature.", "The force constants were fitted to the forces in 46 randomly displaced supercells, with Born charges found by perturbation theory with PBEsol+U, on the crystal as relaxed in that, with a U of 2.8 eV on Cr.", "The forces are those of the antiferromagnetic state that was calculated, at 0 K. Heat that the spins carry is left out, and so is their scattering of phonons. That scattering would lower the lattice's part, above all where the spins are disordered. In our test at 300 K, MnF₂, MnO and MnTe, and NiO and Fe₂O₃ with a U, came out at 0.7 to 1.4 times their measured conductivities, but Cr₂O₃ at 3.4 times.", "The strongest bonds set the cubic forces' share, which says little of a loosely held atom.", "The carriers' medians are weighted by the heat that each mode carries, and that of the free path needn't be the product of the other two. These medians follow whichever modes still carry the heat, so more scattering can raise them.", "Branches are counted from the lowest at each wavevector.", "The phonons' mesh has 175 wavevectors, and a listed mode's share of the heat is that of all its equivalent wavevectors together. The modes nearest Γ also stand for the longer waves that the mesh misses, so their shares, and those of the lowest frequencies, depend on the mesh.", "Tunnelling between branches is in the conductivity, and is left out of the shares of the heat and of the medians.", "An element's sites are numbered in the order in which the structure lists them.", "The heat capacity and the diffusivity too are the vibrations' alone.", "Wavevectors q are in the reciprocal axes of the conventional cell.", "The remaining notes are on the crystal's structure and ground state.", "In our tests on oxides, the gap in r²SCAN with a U missed measured ones by 0.5 eV on average, and was about as often too wide as too narrow.", "r²SCAN+U can choose the wrong magnetic order, or give one to a crystal that really has none."], "structure": {"cell": {"a": 7.365, "b": 8.424, "c": 5.688}, "sites": [["Y", "4g", 0.1447, 0.3259, 0], ["Cr", "4e", 0, 0, 0.2522], ["Ge", "4h", 0.1136, 0.644, 0.5], ["O", "4f", 0, 0.5, 0.2872], ["O", "4g", 0.1693, 0.0556, 0], ["O", "4h", 0.1622, 0.0768, 0.5], ["O", "8i", 0.1056, 0.783, 0.252]], "relaxed_in": "r²SCAN+U (U = 1 eV on Cr)", "starting_structure": "a calculated one from the Materials Project"}, "values": {"conductivity_W_per_m_K": 4.1, "conductivity_by_axis_W_per_m_K": {"a": 3.3, "b": 4.8, "c": 4.2}, "isotopically_pure_conductivity_W_per_m_K": 4.1, "conductivity_in_100_nm_grains_W_per_m_K": 3.3, "conductivity_by_axis_within_one_100_nm_grain_W_per_m_K": {"a": 2.7, "b": 3.9, "c": 3.4}, "frequency_below_which_heat_is_carried_in_100_nm_grains_cm-1": {"50%": 87, "90%": 310}, "percent_of_heat_by_the_lowest_three_branches_in_100_nm_grains": 61, "lattice_thermal_diffusivity_mm2_per_s": 1.2, "isochoric_heat_capacity_MJ_per_m3_K": 3.43, "heat_carriers": {"median_free_path_nm": 21, "median_speed_km_per_s": 3.7, "median_lifetime_ps": 4.8, "percent_of_heat_capacity_that_carries_half_the_heat": 0.44}, "frequency_below_which_heat_is_carried_cm-1": {"50%": 75, "90%": 252}, "percent_of_heat_by_frequency_cm-1": {"0 to 50": 22, "50 to 100": 46, "100 to 150": 13, "150 to 200": 5, "200 to 250": 4, "250 to 300": 2, "300 to 350": 1, "350 to 400": 1, "400 to 450": 1, "over 450": 5}, "percent_of_heat_by_branch": {"1": 25, "2": 24, "3": 22, "4": 4, "5": 2, "6": 2, "7 to 96": 23}, "modes_that_carry_the_most_heat": [{"branch": 3, "at": "q = (0, 1/5, 0)", "equivalent_wavevectors": 2, "frequency_cm-1": 65, "speed_km_per_s": 7.8, "lifetime_ps": 12, "percent_of_heat": 5.1}, {"branch": 3, "at": "q = (0, 0, 1/7)", "equivalent_wavevectors": 2, "frequency_cm-1": 64, "speed_km_per_s": 7.5, "lifetime_ps": 9.8, "percent_of_heat": 4.1}, {"branch": 1, "at": "q = (1/5, 0, 1/7)", "equivalent_wavevectors": 4, "frequency_cm-1": 45, "speed_km_per_s": 3.5, "lifetime_ps": 21, "percent_of_heat": 3.5}, {"branch": 3, "at": "q = (0, 1/5, 1/7)", "equivalent_wavevectors": 4, "frequency_cm-1": 83, "speed_km_per_s": 6.9, "lifetime_ps": 5.7, "percent_of_heat": 3.4}, {"branch": 2, "at": "q = (0, 1/5, 0)", "equivalent_wavevectors": 2, "frequency_cm-1": 35, "speed_km_per_s": 4.2, "lifetime_ps": 27, "percent_of_heat": 3.4}, {"branch": 3, "at": "q = (1/5, 0, 0)", "equivalent_wavevectors": 2, "frequency_cm-1": 60, "speed_km_per_s": 6.5, "lifetime_ps": 8.4, "percent_of_heat": 2.9}, {"branch": 2, "at": "q = (0, 1/5, 1/7)", "equivalent_wavevectors": 4, "frequency_cm-1": 53, "speed_km_per_s": 4.5, "lifetime_ps": 12, "percent_of_heat": 2.9}, {"branch": 2, "at": "q = (1/5, 0, 0)", "equivalent_wavevectors": 2, "frequency_cm-1": 39, "speed_km_per_s": 4.2, "lifetime_ps": 20, "percent_of_heat": 2.9}], "heat_capacity_weighted_anharmonic_linewidth_percent_of_frequency": 3.6, "cubic_forces_at_classical_thermal_displacements_percent_of_harmonic": 19, "four_phonon_percent_of_heat_carrying_phonons_scattering": 9, "tunnelling_percent_of_conductivity": 21}, "ground_state": {"method": "r²SCAN+U", "program": "dft", "energy_above_hull_meV_per_atom": 0, "magnetic_order": "antiferromagnetic"}, "notes_on_the_results": {"notes": ["The conductivity would be 8% higher without four-phonon scattering, and unchanged in the relaxation-time approximation.", "Our own correction for the longest sound waves, which phono3py's mesh samples poorly, gives 15% of the conductivity.", "The grains' walls are taken to scatter every phonon. The conductivity in grains includes 0.87 W/(m K) of tunnelling, which was calculated again with the walls' scattering added to the modes' widths. The values by axis within one grain include tunnelling.", "Tunnelling isn't calculated again for the mean values without four-phonon scattering and with one isotope of each element, but is held at 0.87 W/(m K).", "By the fitted force constants, the lowest optical mode at Γ is 107 cm⁻¹, with 53% of its kinetic energy on O (26% on O3 and 17% on O1), 19% on Y, 18% on Cr and 10% on Ge; and the lowest mode of the waves that double the cell, at q = (0, 1/2, 0), is 72 cm⁻¹, moving the atoms mostly along c, with 33% of its kinetic energy on Y, 26% on Ge, 25% on O (11% on O4) and 15% on Cr. A mode can be low because its atoms are heavy, so these shares needn't show which atom is held most loosely.", "A separate calculation of its harmonic spectrum, by frozen waves, found no imaginary mode at its own wavevectors."]}, "run_times": {"this_property": ["Drawing of randomly displaced supercells: 3 s on 4 vCPUs (AMD EPYC).", "r²SCAN+U single point, 50 runs (spin-polarised): from 24 s (96 atoms, 4 k-points) to 1.9 min (160 atoms, 6 k-points) on 16 vCPUs (AMD EPYC), summing to 44 min.", "PBEsol+U single point (32 atoms, 24 k-points, spin-polarised): 32 s on 4 vCPUs (AMD EPYC).", "PBEsol+U single point (32 atoms, 120 k-points, spin-polarised): 36 s on 16 vCPUs (AMD EPYC).", "PBEsol+U relaxation (32 atoms, 24 k-points, spin-polarised, 6 steps): 19 s on 16 vCPUs (AMD EPYC).", "PBEsol+U single point with band energies, 3 runs (32 atoms, 120 k-points, spin-polarised): from 37 s (bands at 21 k-points) to 49 s (bands at 53 k-points) on 16 vCPUs (AMD EPYC), summing to 2.2 min.", "PBEsol+U DFPT permittivity and Born charges with their ground state (32 atoms, 24 k-points, further k-points of its own for the field's response, spin-polarised): 65 s on 16 vCPUs (AMD EPYC).", "phono3py and FourPhonon, phonon Boltzmann transport with three-phonon scattering and randomly sampled four-phonon processes, after a fit of force constants to given forces (32 atoms, 175 three-phonon q-points): 6.2 min on 16 vCPUs (Intel Xeon).", "Together these used 15 vCPU-hours."]}}